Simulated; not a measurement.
{"formula": "C8H9CuN5O3S", "space_group": "P-1", "property": "Bader charges", "method": {"name": "r²SCAN+rVV10, with Bader's analysis of the density", "program": "our DFT code", "known_error": "In our tests on over 100 crystals, our DFT code's and VASP's mean charges of an element differed by 0.01 e in the median, and by about 0.3 e at most, in perchlorates, where our DFT code's match a calculation with all the electrons."}, "notes": ["Sites are numbered by element in the order of the structure's list, and are given only where an element's atoms differ by 0.05 e or more.", "A Bader charge is not an oxidation state: in a salt it's usually smaller, and in an alloy it also counts how the atoms share the space.", "Our own script averages the atoms' charges, and gives any maximum of the density on a bond between two like atoms of a non-metal or metalloid to those atoms.", "The remaining notes are on the crystal's structure and ground state.", "Without a U, the gap in r²SCAN+rVV10 of a compound with moments on an open d shell can be several times too narrow.", "r²SCAN+rVV10 can choose the wrong magnetic order, or give one to a crystal that really has none."], "caution": "The crystal's structure or ground state is in some doubt; see the notes after the results.", "structure": {"cell": {"a": 7.417, "b": 8.26, "c": 9.583, "alpha": 74.9, "beta": 88.97, "gamma": 73.07}, "sites": [["Cu", "2i", 0.0151, 0.1577, 0.0734], ["C", "2i", 0.1549, 0.1851, 0.7779], ["C", "2i", 0.1834, 0.513, 0.0966], ["C", "2i", 0.1962, 0.2845, 0.5189], ["C", "2i", 0.2384, 0.6844, 0.7179], ["C", "2i", 0.2542, 0.5159, 0.9554], ["C", "2i", 0.3857, 0.5553, 0.6835], ["C", "2i", 0.3991, 0.3793, 0.9275], ["C", "2i", 0.466, 0.4001, 0.7898], ["O", "2i", 0.1174, 1.0011, 0.2685], ["O", "2i", 0.3611, 0.1028, 0.2452], ["O", "2i", 0.3457, 0.8967, 0.4348], ["N", "2i", 0.0181, 0.3347, 0.7663], ["N", "2i", 0.0566, 0.6548, 0.1076], ["N", "2i", 0.1739, 0.6649, 0.8498], ["N", "2i", 0.2458, 0.1607, 0.6606], ["N", "2i", 0.2788, 0.0006, 0.3173], ["H", "2i", 0.0615, 0.2845, 0.4743], ["H", "2i", 0.1717, 0.8072, 0.6383], ["H", "2i", 0.1819, 0.4176, 0.525], ["H", "2i", 0.2336, 0.399, 0.1884], ["H", "2i", 0.3081, 0.2452, 0.4488], ["H", "2i", 0.3582, 0.052, 0.6724], ["H", "2i", 0.4343, 0.5799, 0.5751], ["H", "2i", 0.4582, 0.2609, 1.0136], ["H", "2i", 0.4184, 0.7027, 0.2339], ["S", "2i", 0.2281, 0.0177, 0.9394]], "relaxed_in": "r²SCAN+rVV10", "starting_structure": "a measured one from the Crystallography Open Database"}, "values": {"mean_charges_e": {"Cu": 1.0, "C": 0.38, "O": -0.56, "N": -0.66, "H": 0.13, "S": -0.24}, "charges_of_unlike_sites_e": {"C1": 1.07, "C2": 0.59, "C3": 0.35, "C4": 0.54, "C5": 0.5, "C6": -0.01, "C7": -0.01, "C8": -0.02, "O1": -0.61, "O2": -0.56, "O3": -0.53, "N1": -0.71, "N2": -0.83, "N3": -1.32, "N4": -1.28, "N5": 0.88, "H1": 0.04, "H2": 0.12, "H3": 0.06, "H4": 0.13, "H5": 0.07, "H6": 0.49, "H7": 0.08, "H8": 0.12, "H9": 0.08}, "mean_basin_volumes_Å3": {"Cu": 11.0, "C": 9.3, "O": 15.6, "N": 11.5, "H": 5.9, "S": 25.0}}, "ground_state": {"method": "r²SCAN+rVV10", "program": "our DFT code", "energy_above_hull_meV_per_atom": 383, "magnetic_order": "ferromagnetic", "kind_of_order_is_decided_in_this_method": false}, "notes_on_the_results": {"notes": ["The remaining notes are on the crystal's structure and ground state.", "Its volume ends 7% smaller than in the measured structure from which it began. The calculation leaves out thermal and zero-point expansion.", "The magnetic order is undecided, since the lowest states are too close to rank with confidence.", "The gap depends on the order: in r²SCAN+rVV10 and on the same k-points, another state, with opposed spins and no net moment, has a gap that is 0.08 eV wider."]}, "run_times": {"this_property": ["Our DFT code, r²SCAN+rVV10 single point with Bader charges (54 atoms, 72 k-points, spin-polarised): 94 s on 16 vCPUs (AMD EPYC)."]}}